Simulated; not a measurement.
{"formula": "Ti3NbIn2C2", "space_group": "P3m1", "property": "Bader charges", "method": {"name": "r²SCAN, with Bader's analysis of the density", "program": "our DFT code", "known_error": "In our tests on over 100 crystals, our DFT code's and VASP's mean charges of an element differed by 0.01 e in the median, and by about 0.3 e at most, in perchlorates, where our DFT code's match a calculation with all the electrons."}, "notes": ["Sites are numbered by element in the order of the structure's list, and are given only where an element's atoms differ by 0.05 e or more.", "A Bader charge is not an oxidation state: in a salt it's usually smaller, and in an alloy it also counts how the atoms share the space.", "Our own script averages the atoms' charges, and gives any maximum of the density on a bond between two like atoms of a non-metal or metalloid to those atoms.", "Electrons between the atoms, as in an electride, count as an atom's unless the density has a maximum there."], "values": {"mean_charges_e": {"Ti": 1.48, "Nb": 1.16, "In": -0.74, "C": -2.06}, "charges_of_unlike_sites_e": {"In1": -0.66, "In2": -0.82, "C1": -2.13, "C2": -1.99}, "mean_basin_volumes_Å3": {"Ti": 10.2, "Nb": 14.6, "In": 24.9, "C": 13.1}}, "structure": {"cell": {"a": 3.13, "c": 14.293}, "sites": [["Ti", "1a", 0, 0, 0], ["Ti", "1a", 0, 0, 0.3391], ["Ti", "1b", "1/3", "2/3", 0.495], ["Nb", "1b", "1/3", "2/3", 0.8351], ["In", "1a", 0, 0, 0.6635], ["In", "1b", "1/3", "2/3", 0.1699], ["C", "1c", "2/3", "1/3", 0.4169], ["C", "1c", "2/3", "1/3", 0.9236]], "relaxed_in": "r²SCAN", "starting_structure": "a calculated one, made by putting other elements into a structure from the Materials Project or the Crystallography Open Database and relaxing it with the learned potential PET-OMat"}, "ground_state": {"method": "r²SCAN", "program": "our DFT code", "energy_above_hull_meV_per_atom": 0, "magnetic_order": "none"}, "run_times": {"this_property": ["Our DFT code, r²SCAN single point with Bader charges (8 atoms, 972 k-points): 31 s on 4 vCPUs (AMD EPYC)."]}}